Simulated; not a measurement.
{"formula": "RaFe2F7", "space_group": "P-1", "property": "relaxed structure and formation energy", "method": {"name": "r²SCAN+U (U = 2.5 eV on Fe)", "program": "dft", "known_error": "On oxides and halides with a U in our tests, it missed measured formation enthalpies by 0.03 eV per atom and volumes by 1% on average."}, "notes": ["DFT took every step of the relaxation. No distortion of lower symmetry was looked for, except any that an order of spins or orbitals brings, so the crystal may be unstable against one.", "The values with spin–orbit coupling rest on a further run, with no atom moved and the spins started along c. All the others leave it out.", "The hull is built from a list of measured and predicted phases of these elements, in the same method. Most of those were relaxed by a learned potential and then loosely by DFT, which in a few left the potential's cell as it was.", "The energies of the metals with a U, and of O₂, F₂ and Cl₂, each have a shift that is fitted to measured formation enthalpies.", "In our tests on fluorides of Cr and Co, the method favoured the metal's higher valence by about 0.2 eV per metal atom, which bears on the energy above the hull.", "A label such as Fe1 counts that element's sites, in the structure's order.", "The formation energy is relative to bcc Ra, Fe's fitted energy and F₂'s fitted energy.", "Nearly all the compounds of Ra from which the hull is built are copies of like elements' compounds, so a missing competing phase is likelier than usual.", "Radium has no stable isotope, so this crystal is radioactive.", "In our tests on five chlorides and bromides, the gap in r²SCAN with a U was up to 1.5 eV too narrow. We have tested no fluoride, whose gap may be several eV too narrow.", "r²SCAN+U can choose the wrong magnetic order, or give one to a crystal that really has none.", "With a U, an order of the d orbitals can distort a crystal far more than it really does."], "caution": "Some of these results are doubtful; see the notes after them.", "values": {"formation_energy_eV_per_atom": -3.091, "energy_above_hull_meV_per_atom": 4, "band_gap_eV": 0.56, "gap_is_direct": false, "least_direct_gap_eV": 2.33, "density_g_per_cm3": 5.59, "volume_Å3_per_atom": 13.99, "magnetic_order": "ferrimagnetic", "kind_of_order_is_decided_in_this_method": true, "net_moment_μB_per_formula_unit": 1.0, "formation_energy_with_spin_orbit_eV_per_atom": -3.089, "band_gap_with_spin_orbit_eV": 0.56, "dimensions_of_bonding": 3, "is_polar": false, "nearest_neighbours_Å": {"Fe–F": 1.88, "Ra–F": 2.71}, "neighbours": {"Ra": "12 F at 2.71 to 3.16 Å [RaF₁₂ anticuboctahedron]", "Fe1": "6 F at 1.88 to 2.08 Å [FeF₆ octahedron, uneven bonds, angles 77 to 102°]", "Fe2": "6 F at 1.93 to 2.14 Å [FeF₆ octahedron, uneven bonds, angles 83 to 97°]", "F1": "2 Fe at 1.88 and 2.14 Å (130° apart) and 1 Ra at 3.06 Å", "F2 and F7": "1 Fe at 1.88 to 1.93 Å and 2 Ra at 2.71 to 2.84 Å", "F3 and F5": "2 Fe at 2.00 to 2.13 Å (97 to 103° apart) and 2 Ra at 2.85 to 3.13 Å", "F4": "2 Fe at 1.98 and 2.05 Å (132° apart) and 2 Ra at 3.12 and 3.16 Å", "F6": "2 Fe at 1.91 and 2.11 Å (124° apart) and 1 Ra at 3.03 Å"}, "shortest_distances_of_other_pairs_Å": {"Fe–Fe": 3.16, "Ra–Fe": 3.8}, "lowest_mixture_of_other_formulas": [{"formula": "RaFeF5", "space_group": "P2_12_12_1", "share_of_atoms": 0.7, "formation_energy_eV_per_atom": -3.333, "structure_is_by_analogy": true}, {"formula": "FeF2", "space_group": "P4_2/mnm", "share_of_atoms": 0.3, "formation_energy_eV_per_atom": -2.537, "structure_is_from": "the Materials Project"}], "energy_above_that_mixture_meV_per_atom": 4}, "structure": {"cell": {"a": 5.73, "b": 7.446, "c": 7.501, "alpha": 85.24, "beta": 69.91, "gamma": 68.74}, "sites": [["Ra", "2i", 0.2434, 0.1946, 0.3254], ["Fe", "2i", 0.1196, 0.7935, 0.0793], ["Fe", "2i", 0.3921, 0.4168, 0.6998], ["F", "2i", 0.0032, 0.586, 0.1691], ["F", "2i", 0.0188, 0.9134, 0.3185], ["F", "2i", 0.2131, 0.0327, 0.9657], ["F", "2i", 0.2428, 0.6925, 0.8147], ["F", "2i", 0.2623, 0.5328, 0.4662], ["F", "2i", 0.4843, 0.6867, 0.0646], ["F", "2i", 0.4854, 0.1643, 0.5906]], "relaxed_in": "r²SCAN+U (U = 2.5 eV on Fe)", "before_relaxation": {"source": "a guess, made by putting other elements into another crystal's structure, with its cell estimated from like compounds, by learned potentials and a fit to DFT's volumes", "space_group": "C2/c", "cell": {"a": 10.89, "b": 9.832, "c": 5.516, "beta": 117.48}, "sites": [["Ra", "4e", 0, 0.186, 0.25], ["Fe", "8f", 0.1908, 0.3898, 0.8873], ["F", "4e", 0, 0.6997, 0.25], ["F", "8f", 0.1236, 0.448, 0.5017], ["F", "8f", 0.1275, 0.0414, 0.0186], ["F", "8f", 0.2488, 0.2859, 0.2381]]}}, "notes_on_the_results": {"notes": ["The crystal's relaxation began in space group C2/c with 20 atoms in the primitive cell, and didn't keep that symmetry.", "Through its 12 F, Ra shares faces with 2 Fe, edges with 4 Ra and 4 Fe, and corners with 2 Ra and 6 Fe. Through its 6 F, each Fe shares a face with 1 Ra, edges with 2 Ra and 1 Fe, and corners with 3 Ra and 3 Fe (Fe–F–Fe 124 to 132°).", "No other structure of this formula was found to lie lower.", "Occupations of the d shells' natural orbitals, out of 1 for each spin, with U = 2.5 eV on Fe: Fe2, majority 1.00 × 3, 0.99 × 2 and minority 1.00, 0.10, 0.06, 0.03 × 2; Fe1, majority 1.00, 0.99 × 4 and minority 0.21, 0.19, 0.09 × 2, 0.08.", "The electrons with a U may settle in several states, and this is the lowest that a search found in this cell. The orbitals with a U have less symmetry than the starting structure, and the atoms were free to follow.", "The band gap runs from the top of the valence bands at the zone-boundary point k = (0, 0, 0.5) in the majority spin to the bottom of the conduction bands at the zone-boundary point k = (0.5, 0.5, 0.5) in the other. The least direct gap within one spin lies at the zone-boundary point k = (0.5, 0, 0.5). Here k is in the reciprocal axes of the conventional cell."]}, "run_times": {"relaxation_and_ground_state": ["r²SCAN+U single point, 8 runs (20 atoms): from 48 s (45 k-points, light settings) to 9.9 min (36 k-points, spin-polarised) on 4 vCPUs (Intel Xeon), summing to 28 min.", "r²SCAN+U single point, 69 runs: from 15 s (20 atoms, 60 k-points, spin-polarised, light settings) to 9.4 min (40 atoms, 72 k-points, spin-polarised) on 16 vCPUs, summing to 2.0 h.", "r²SCAN+U search for the lowest filling of the orbitals, 2 runs (20 atoms, 12 k-points, spin-polarised, light settings): 3.5 to 5.1 min each on 4 vCPUs (Intel Xeon).", "r²SCAN+U search for the lowest filling of the orbitals (40 atoms, 6 k-points, spin-polarised, light settings): 43 s on 16 vCPUs (AMD EPYC).", "r²SCAN+U relaxation, 8 runs (spin-polarised): from 4.8 min (20 atoms, 75 k-points, 6 steps) to 1.9 h (20 atoms, 168 k-points, 22 steps) on 16 vCPUs (Intel Xeon), summing to 3.1 h.", "r²SCAN+U relaxation (40 atoms, 45 k-points, spin-polarised, 15 steps): 61 min on 32 vCPUs (Intel Xeon).", "r²SCAN+U relaxation, with its SCF unconverged (40 atoms, 45 k-points, spin-polarised): 6.4 min on 16 vCPUs (Intel Xeon).", "r²SCAN+U single point with band energies, 3 runs (20 atoms, spin-polarised): from 70 s (60 k-points, bands at 17 k-points) to 4.0 min (144 k-points, bands at 267 k-points) on 16 vCPUs (Intel Xeon), summing to 8.5 min.", "r²SCAN+U+SOC single point with band energies (20 atoms, 60 k-points, bands at 17 k-points): 6.5 min on 16 vCPUs (Intel Xeon).", "Together these used 122 vCPU-hours."]}}